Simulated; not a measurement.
{"property": "binding of a point defect to a dislocation", "host": "SiC", "host_structure": "zinc-blende", "dislocation": "90° Shockley partial", "burgers_vector": "1/6⟨112⟩, 1.78 Å long", "line": "⟨110⟩", "glide_plane": "{111}", "core": "Si core", "form": "glide set, with the double-period reconstruction", "defect": "As in place of Si", "series": ["Substitutes for Si, and its vacancy, at the 90° Shockley partial (Si core; double period) in 3C-SiC, by defect", "As in place of Si at the dislocations of 3C-SiC, by dislocation"], "definition": "The defect's energy in the perfect crystal less that at its best place found at the core, each over the same cell without it, so that a positive value means attraction. The defect is defined by the atoms added and removed, and may take any shape. The main value has the Fermi level at the middle of each method's own gap, and on each side the charge that HSE06 makes stable there, among those found. The cores' own bands keep their filling.", "cell": "A periodic cell of 576 atoms, 12.3 Å long along the line, has two straight dislocations of opposite sign, joined by a ribbon of intrinsic stacking fault. Each lies 15 Å from the nearest other, and the cell was strained to cancel its mean stress, except along the line. The two cores are chemically unlike. One dislocation takes the defect.", "method": "Plane-wave PAW DFT in our DFT code, at 0 K, with no vibrations or spin–orbit coupling. Every run has a cutoff of 330 eV (the middle of its fade, and below the program's default for many elements) and Gaussian smearing of 0.01 eV. r²SCAN relaxed the structures, at its own lattice. The values in HSE06 and a dielectric-dependent r²SCAN hybrid (15.3% exact exchange, which is 1/ε∞ in r²SCAN) are single points on those. Each supercell's energy follows our DFT code's search for lower electronic states, magnetic ones included. The reference is a perfect supercell of 576 atoms with the same length along the line. Forces are under 0.02 eV/Å, at the k-point (¼, ¼, ¼). Charged cells have Kumagai and Oba's correction, with r²SCAN's static permittivity (a mean of 9.8), and the two cells are aligned by the potential at the atoms farthest from the cores. A charge counts only where our own test finds its carriers bound to the defect, and not spread through the cell or along a core. A carrier that only a hybrid's own relaxation would trap is missed.", "search": "At the core the learned potential PET-MAD made 64 relaxations, from unlike sites and from random leaps. At each charge of the main search another learned potential relaxed 41 starts. DFT relaxed 14 structures: the lowest of those and some sites picked for their strain or bonding, and at other charges its own lowest and some with a bond opened. The perfect crystal was searched likewise, with 3 in DFT.", "known_errors": "This kind of calculation missed its small check against measurements. In Si, r²SCAN binds neutral O 44% and neutral B 90% more strongly than measured, and neutral Au 53% more weakly, though measurements average over sites. A weaker check of sites, mostly against images of nitride alloys, passed with 9 of 10: in eight cases in GaN, AlN and diamond (four from one experiment) r²SCAN puts the solute on the observed side of the core, as its size alone would, and in GaN it picks the dislocation that gathers more Al, but not the one that gathers more Mg. Binding energies in other hosts, and the charge levels, are unchecked. In 15 repeats, a cell with 1.8 times the atoms changed r²SCAN's binding by 0.025 eV (3%) on average, and by up to 0.08 eV (20%) for a charged dopant in GaAs. In 5, a longer line changed it by 0.016 eV (1%) on average. In 29 random cases, two searches from different seeds, one twice as wide and neither with exchanges of atoms, gave main values within 0.05 eV in 25. For a vacancy and an interstitial in SiC they differed by 0.6 and 0.7 eV (19 and 66%). In 6 cases the energy at some charge differed by over 0.1 eV, so the other charges and the levels are less sure. On 67 bindings in 14 semiconductors, r²SCAN in VASP differed by 0.024 eV (2%) on average, and at most by 0.18 eV (43%), for Cu in InP. That leaves out five in which VASP ended in another spin state, and those in which it gave no value. In 58 tests of r²SCAN, PBEsol and RPBE on small cells, these settings gave forces within 0.5% of those at 600 eV with the default cores.", "charge": {"at_the_core": 1, "in_the_perfect_crystal": 1}, "binding_energy_eV": {"r²SCAN": 0.91, "HSE06": 0.86, "dielectric-dependent r²SCAN hybrid": 0.91}, "agreement": "All find attraction. They span 0.05 eV, or 6% of their mean size.", "by_charge": {"+2": {"r²SCAN at the core": "3 C + 1 Si at 1.92–2.41 Å, 1.0 μB, but not stable while the clean core is neutral, so the core itself may hold these carriers", "r²SCAN in the perfect crystal": "not calculated"}, "+1": {"r²SCAN at the core": "3 C + 1 Si at 1.92–2.41 Å, 0.0 μB", "r²SCAN in the perfect crystal": "4 C at 1.93 Å, 0.0 μB", "binding_eV": {"r²SCAN": 0.91, "HSE06": 0.86}}, "0": {"r²SCAN at the core": "leaves electrons in a band", "r²SCAN in the perfect crystal": "leaves electrons in a band"}, "−1": {"r²SCAN at the core": "leaves electrons in a band", "r²SCAN in the perfect crystal": "leaves electrons in a band"}}, "charge_levels": {"about": "Transitions between the charges that count, in eV above the perfect crystal's valence edge, so with no shallow, hydrogen-like ones. HSE06 has only the charges that r²SCAN makes stable in or near its gap, at the core or in the crystal. The core's are given only within the window in which the clean core stays neutral, as judged by the clean array's bands and by opening a bond to trap two carriers.", "r²SCAN": {"crystal's_gap": 1.72, "in_the_perfect_crystal": "none found", "window": [0.52, 1.72], "at_the_core": "none found", "binding_eV_with_the_Fermi_level_at_the_window's_ends": [0.91, 0.91]}, "HSE06": {"crystal's_gap": 2.23, "in_the_perfect_crystal": "none found", "window": [0.64, 2.23], "at_the_core": "none found", "binding_eV_with_the_Fermi_level_at_the_window's_ends": [0.86, 0.86]}}, "by_place": {"about": "r²SCAN's binding at each unlike place that it relaxed, with the charge +1 there and in the perfect crystal.", "columns": ["x from the core's middle (Å)", "y", "the clean site's volume (% over the crystal's)", "nearest atoms", "binding (eV)"], "rows": [[-2.7, 0.8, 13.0, "3 C + 1 Si at 1.92–2.41 Å", 0.91], [2.1, 0.8, 13.9, "3 C + 1 Si at 1.91–2.41 Å", 0.88], [0.1, 0.8, 11.7, "3 C + 1 Si at 1.91–2.39 Å", 0.75], [-0.7, 0.8, 10.9, "3 C + 1 Si at 1.91–2.38 Å", 0.74], [6.9, -7.0, 0.2, "4 C at 1.92–1.93 Å", 0.03, "between the dislocations"], [-1.2, 3.2, -5.2, "4 C at 1.88–1.91 Å", -0.06]]}, "structures_in_r²SCAN": {"about": "Of the main states. Atoms are given in Å from the guest, with z along the line, and at the core y normal to {111}. The crystal's nearest neighbours are 1.89 Å apart. A Löwdin charge depends on its basis, and suits only a comparison of the two places.", "clean_core": {"period_ang": 6.16, "in_6.16_ang_of_line": {"rings_of_3_4_5_or_7_atoms": {"5": 4, "7": 8}, "atoms_without_their_four_usual_neighbours": {"Si bonded to 3 C and 1 Si": 4}}, "shortest_and_longest_bonds_ang": {"Si–C": [1.84, 2.04], "Si–Si": [2.34, 2.34]}, "least_and_greatest_bond_angle_deg": [94, 134]}, "at_the_core": {"ang_from_the_core's_middle": 2.8, "side": "the extra half-plane's (compressed)", "clean_site's_Voronoi_volume_percent_over_the_crystal's": 13.0, "clean_site's_neighbours": {"C": 3, "Si": 1}, "electron's_potential_energy_at_the_clean_site_over_the_far_atoms'_eV": 0.4, "nearest_atoms": "3 C + 1 Si at 1.92–2.41 Å", "ang_off_its_site": 0.07, "host_atoms_that_moved_over_0.3_bonds": 0, "Lowdin_charge_e": 0.82, "moment_added_to_the_cell_muB": 0.0, "charge_correction_eV": 0.09, "atoms": ["As 0.00 0.00 0.00", "C -0.24 1.90 -0.13", "C -0.92 -0.77 1.50", "C -0.77 -0.76 -1.62", "Si 2.14 0.03 1.11", "Si 1.53 2.49 -0.20", "Si -0.02 -0.11 3.00", "Si -1.11 2.44 1.44", "Si -2.68 -0.14 1.44", "Si -0.50 -2.66 1.43", "Si -2.63 -0.14 -1.64", "C 3.01 -0.75 -0.30", "Si -0.47 -2.66 -1.64", "Si -1.10 2.43 -1.70", "C 0.57 -3.15 -0.11", "Si -0.02 -0.12 -3.21", "C 2.36 1.84 1.35", "C 1.75 -0.77 2.75"]}, "in_the_perfect_crystal": {"nearest_atoms": "4 C at 1.93 Å", "ang_off_its_site": 0.0, "host_atoms_that_moved_over_0.3_bonds": 0, "Lowdin_charge_e": 1.17, "moment_added_to_the_cell_muB": 0.0, "charge_correction_eV": 0.09, "atoms": ["As 0.00 0.00 0.00", "C -1.82 -0.64 0.00", "C 0.91 -0.64 1.57", "C 0.91 -0.64 -1.57", "C 0.00 1.93 0.00", "Si -0.01 0.01 3.11", "Si -0.01 0.01 -3.11", "Si -2.69 0.01 1.56", "Si 2.70 0.01 -1.55", "Si -2.69 0.01 -1.56", "Si -0.90 2.53 -1.56", "Si 0.89 -2.55 1.55", "Si 2.70 0.01 1.55", "Si -0.90 2.53 1.56", "Si 0.89 -2.55 -1.55", "Si -1.79 -2.55 0.00", "Si 1.81 2.53 0.00"]}}, "run_times": ["r²SCAN relaxation of the host alone in the dipole's cell, with a search for lower electronic states, in our DFT code (576 atoms): 19 s on one H100.", "a search of a defect's sites and shapes, with the learned potential PET-MAD, 2 runs (576 atoms): 193 to 356 s each on 16 vCPUs (AMD EPYC).", "r²SCAN relaxation of the defect in the dipole's cell, with a search for lower electronic states, in our DFT code, 14 runs (576 atoms): 19 to 53 s each on one H100.", "relaxations with a learned potential, and not DFT, 7 runs (576 atoms): 3 to 9 s each on one shared H100.", "HSE06 single point of the defect in the dipole's cell, with a search for lower electronic states, in our DFT code, 2 runs (576 atoms): 34 to 35 s each on one H100.", "HSE06 single point of the host alone in the dipole's cell, with a search for lower electronic states, in our DFT code (576 atoms): 29 s on one H100.", "r²SCAN relaxation of carriers that the clean core traps, in the dipole's cell, with a search for lower electronic states, in our DFT code, 2 runs (576 atoms): 20 to 21 s each on one H100.", "HSE06 single point of carriers that the clean core traps, in the dipole's cell, with a search for lower electronic states, in our DFT code (576 atoms): 29 s on one H100.", "dielectric-dependent r²SCAN hybrid single point of the defect in the dipole's cell, with a search for lower electronic states, in our DFT code (576 atoms): 41 s on one H100.", "dielectric-dependent r²SCAN hybrid single point of the host alone in the dipole's cell, with a search for lower electronic states, in our DFT code (576 atoms): 43 s on one H100.", "r²SCAN relaxation of the host alone in the perfect supercell, with a search for lower electronic states, in our DFT code (576 atoms): 245 s on 16 vCPUs (AMD EPYC).", "r²SCAN relaxation of the defect in the perfect supercell, with a search for lower electronic states, in our DFT code, 3 runs (576 atoms): 19 to 37 s each on one H100.", "HSE06 single point of the defect in the perfect supercell, with a search for lower electronic states, in our DFT code (576 atoms): 34 s on one H100.", "HSE06 single point of the host alone in the perfect supercell, with a search for lower electronic states, in our DFT code (576 atoms): 29 s on one H200.", "dielectric-dependent r²SCAN hybrid single point of the defect in the perfect supercell, with a search for lower electronic states, in our DFT code (576 atoms): 42 s on one H100.", "dielectric-dependent r²SCAN hybrid single point of the host alone in the perfect supercell, with a search for lower electronic states, in our DFT code (576 atoms): 36 s on one H200."]}